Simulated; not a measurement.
{"material": "amorphous SiO₂/largely crystalline HfO₂ with an oxide layer of 75% Nb and 25% Li", "family": "dipole layers between amorphous silica and largely crystalline hafnia", "design": {"dopant": "Li", "codopant": "Nb", "share": 75}, "added_cations_1e14_per_cm2": {"Li": 1.81, "Nb": 5.44}, "method": "Learned potentials made this structure. NEP89 quenched the two films, and PET-MAD relaxed them, and then, with every mass set to 25 u, melted the middle of the stack at 5000 K, held it at 3200 K for 4.5 ps, cooled it to 1400 K in 9 ps and then to 100 K, and relaxed it. r²SCAN at 500 eV (PAW, Γ point, dipole correction) then relaxed it for up to 12 steps, towards 0.12 eV/Å. Atoms tagged 0 stayed where the potentials put them, and those tagged 2 moved as one body. The undoped stacks' and crystalline oxides' values were calculated beforehand in the DFT code, with the same PAW files. A threshold shift is the vacuum step of a blank, which is the same stack with a layer of HfO₂, less this stack's.", "check_against_measurements": "This method missed its check: for six elements, differences between mean shifts were 0.32 V off, where 0.25 was allowed and predicting no change gives 0.44. That supports a large change's direction, and not its size. The other quantities are unchecked. No measured shift was compared for Li. No measured shift was compared for Nb.", "limits": "There is no silicon channel, gate metal or fixed charge, and the layer was put at the interface by hand. The potentials have no explicit long-range electrostatics. PET-MAD's energies favour large dipoles more than r²SCAN's do, so it probably exaggerates differences between layers. The slab's free faces can set its gap. The melt's height is fixed by an assumed volume for each oxide, which the added thickness mostly repeats.", "note": "This is one small glass. Its step scatters from glass to glass by 0.6 to 1.2 V, depending on the layer, so only the mean of many is a prediction. A state's shares are as the DFT code divides it among the atoms, and another division would give other shares.", "zero_of_the_shifts": "The blank only adds HfO₂ to HfO₂, which should shift nothing, yet its vacuum step lies 0.26 ± 0.05 V from that of the stack with no layer, for an unknown cause. So the zero of these shifts is unsure by about that much, and those from the blank were mostly more negative than the measured ones.", "threshold_shift_of_all_cells_V": {"mean": -0.38, "standard_error": 0.066, "cells": 128, "mean_from_the_stack_with_no_layer": -0.116}, "r2SCAN": {"vacuum_step_hafnia_less_silica_eV": -2.549, "slab_gap_eV": 3.113, "highest_filled_state_shares": {"O": 0.95, "Si": 0.04, "Hf": 0.0, "Li": 0.0, "Nb": 0.01}, "lowest_empty_state_shares": {"O": 0.36, "Si": 0.0, "Hf": 0.3, "Li": 0.0, "Nb": 0.34}, "threshold_shift_V": 1.197, "largest_force_left_eV_per_angstrom": 0.098, "dopants": {"Li": {"effective_coordination_number": 3.33, "oxygen_bond_angstrom": 1.983, "share_of_its_oxygens_on_Si": 0.67, "share_of_its_oxygens_on_Hf": 0.0}, "Nb": {"effective_coordination_number": 4.23, "oxygen_bond_angstrom": 1.901, "share_of_its_oxygens_on_Si": 0.38, "share_of_its_oxygens_on_Hf": 0.33}}, "Si_O_Si_bridges": 42, "oxygens_on_one_Si": 12, "O_O_bonds": 0}, "structure_from_the_learned_potentials": {"cell_angstrom": [10.5, 10.5, 29.0], "elements": "O O O O Si O O Si O Si O Si O O O O O Si Si O O Si Si Si O Si O O O Si O O O Si Si O O O Si O Si O O Si O Si O O Si O O O O O Si O O O O O O Si O Si Si O O O Si O O Si O O Hf O O O O O Hf O Hf Hf O O O Hf Hf O Hf Hf O O Hf Hf O O O O O O O O O Hf O O Hf Hf O O O O O O O Hf O O O Hf Hf Hf O Hf Hf O O O Hf O O O Hf O O O Hf O Hf O Hf O O O O Li O Li Nb O O Nb O O O O Nb Nb Nb O O O Nb O O O", "tags": "111010101100111010101010011111110101000001110000000000011001110011110001112212122212112122222111111122121221212212112121112111222212211221112122111111111111111111111111", "positions_angstrom": [[1.512, 3.661, 11.188], [7.275, 7.936, 14.161], [10.372, 1.905, 12.226], [5.884, 2.443, 5.509], [0.461, 0.771, 11.236], [0.564, 1.267, 5.424], [6.498, 1.732, 12.563], [8.22, 1.629, 8.309], [8.86, 5.971, 9.095], [3.017, 4.084, 10.872], [4.979, 0.571, 7.274], [3.121, 4.092, 7.692], [6.981, 9.735, 12.133], [0.196, 8.167, 9.934], [2.103, 6.927, 14.815], [8.508, 2.124, 5.269], [8.054, 8.351, 9.716], [9.2, 8.319, 5.886], [1.365, 7.703, 8.927], [8.0, 7.351, 5.28], [5.944, 0.723, 10.03], [5.835, 0.018, 8.527], [8.035, 8.954, 13.128], [1.862, 1.843, 8.786], [3.276, 1.653, 5.64], [4.284, 7.835, 9.067], [8.471, 2.096, 9.859], [3.334, 4.523, 9.302], [10.154, 3.836, 9.081], [10.269, 5.367, 9.53], [8.354, 3.55, 12.259], [1.083, 6.095, 8.906], [7.012, 6.582, 7.557], [4.636, 6.557, 11.749], [3.934, 6.487, 6.179], [2.776, 8.155, 9.585], [9.583, 1.3, 7.506], [5.411, 6.386, 5.484], [4.66, 1.943, 6.459], [0.157, 7.94, 5.237], [6.974, 6.236, 5.956], [9.791, 10.199, 11.01], [3.182, 1.474, 9.658], [7.385, 2.861, 13.344], [1.915, 0.639, 7.695], [9.534, 1.0, 5.902], [1.792, 3.168, 7.824], [2.84, 7.321, 5.32], [8.152, 7.243, 8.517], [7.395, 0.229, 8.121], [2.162, 9.77, 5.434], [4.149, 7.168, 7.62], [7.429, 4.682, 5.638], [3.195, 5.057, 6.404], [1.643, 8.293, 5.816], [4.45, 0.264, 11.939], [4.965, 6.955, 10.218], [9.048, 9.944, 5.635], [7.467, 2.858, 7.551], [3.668, 5.257, 11.788], [3.818, 2.774, 11.613], [6.047, 0.47, 11.646], [4.41, 3.12, 7.548], [1.981, 0.748, 6.049], [3.341, 1.225, 11.268], [0.603, 1.568, 9.798], [5.283, 9.058, 8.814], [1.965, 0.435, 11.71], [7.337, 3.072, 5.943], [9.196, 7.953, 7.489], [1.437, 8.235, 7.414], [9.354, 8.674, 10.674], [2.579, 2.136, 13.996], [4.164, 8.142, 16.363], [2.169, 0.472, 23.335], [0.416, 6.87, 23.759], [4.948, 6.32, 14.787], [2.172, 9.718, 21.751], [7.464, 0.54, 19.633], [5.67, 9.726, 21.747], [9.168, 0.473, 23.333], [5.669, 7.199, 21.948], [9.119, 9.926, 19.517], [5.669, 0.476, 23.332], [6.897, 7.17, 16.483], [10.445, 6.215, 16.831], [5.669, 1.949, 21.942], [9.171, 4.256, 19.599], [7.42, 8.312, 22.231], [7.42, 4.43, 23.704], [5.669, 5.725, 23.336], [0.421, 3.058, 22.233], [3.92, 4.429, 23.708], [0.404, 3.142, 20.027], [8.943, 0.679, 15.567], [0.408, 1.799, 18.11], [5.465, 3.261, 18.005], [0.503, 1.354, 15.922], [0.496, 8.552, 20.11], [4.134, 0.715, 19.511], [0.419, 4.428, 23.704], [9.17, 7.194, 21.938], [9.622, 3.508, 17.658], [7.422, 6.872, 23.758], [7.761, 5.479, 18.898], [7.42, 3.062, 22.23], [2.169, 7.191, 21.945], [7.348, 8.503, 20.13], [3.918, 8.31, 22.235], [0.538, 7.275, 18.434], [7.42, 9.68, 23.706], [0.418, 9.678, 23.702], [3.925, 1.472, 16.276], [2.169, 1.941, 21.944], [5.361, 6.303, 18.912], [9.381, 0.522, 17.681], [3.917, 6.871, 23.763], [5.839, 4.403, 19.508], [9.17, 1.944, 21.944], [9.156, 8.223, 18.287], [3.877, 8.641, 20.037], [1.998, 4.516, 19.624], [3.919, 3.062, 22.233], [3.909, 7.591, 18.264], [2.087, 3.307, 18.021], [2.13, 9.966, 19.6], [2.169, 5.722, 23.337], [5.669, 4.477, 21.749], [3.918, 1.621, 23.759], [3.92, 9.68, 23.708], [3.802, 2.18, 18.14], [7.418, 1.623, 23.757], [9.167, 9.722, 21.748], [2.052, 8.617, 18.085], [5.806, 10.078, 19.735], [9.17, 4.471, 21.747], [0.419, 1.619, 23.762], [0.178, 5.683, 19.638], [7.269, 7.328, 18.402], [10.014, 5.166, 11.132], [9.169, 5.724, 23.331], [7.456, 3.303, 20.151], [0.42, 8.308, 22.23], [2.171, 4.47, 21.752], [2.408, 9.754, 14.671], [2.119, 0.753, 17.977], [8.211, 5.253, 15.084], [4.446, 3.061, 13.419], [5.77, 8.904, 18.076], [1.157, 3.24, 13.234], [6.557, 5.921, 14.172], [0.358, 4.066, 14.841], [8.177, 2.243, 14.65], [9.733, 4.706, 16.005], [5.143, 9.4, 14.451], [3.872, 3.608, 20.027], [2.498, 6.17, 18.636], [6.261, 3.952, 13.869], [2.356, 0.994, 15.337], [3.372, 8.029, 14.462], [9.725, 3.242, 10.902], [7.248, 10.274, 16.176], [6.124, 6.206, 12.351], [3.886, 7.689, 12.625], [6.102, 8.857, 15.849], [0.344, 0.552, 19.765], [8.953, 9.942, 14.042], [8.979, 8.072, 12.13]]}, "structure_after_r2SCAN": {"cell_angstrom": [10.5, 10.5, 29.0], "elements": "O O O O Si O O Si O Si O Si O O O O O Si Si O O Si Si Si O Si O O O Si O O O Si Si O O O Si O Si O O Si O Si O O Si O O O O O Si O O O O O O Si O Si Si O O O Si O O Si O O Hf O O O O O Hf O Hf Hf O O O Hf Hf O Hf Hf O O Hf Hf O O O O O O O O O Hf O O Hf Hf O O O O O O O Hf O O O Hf Hf Hf O Hf Hf O O O Hf O O O Hf O O O Hf O Hf O Hf O O O O Li O Li Nb O O Nb O O O O Nb Nb Nb O O O Nb O O O", "tags": "111010101100111010101010011111110101000001110000000000011001110011110001112212122212112122222111111122121221212212112121112111222212211221112122111111111111111111111111", "positions_angstrom": [[1.538, 3.658, 11.123], [7.144, 8.017, 14.064], [10.322, 1.915, 12.184], [5.884, 2.443, 5.509], [0.429, 0.779, 11.198], [0.564, 1.267, 5.424], [6.477, 1.694, 12.597], [8.22, 1.629, 8.309], [8.862, 5.999, 9.139], [3.047, 4.067, 10.834], [4.979, 0.571, 7.274], [3.121, 4.092, 7.692], [6.928, 9.73, 12.018], [0.198, 8.184, 9.921], [1.827, 6.88, 14.495], [8.508, 2.124, 5.269], [8.04, 8.376, 9.691], [9.2, 8.319, 5.886], [1.367, 7.699, 8.923], [8.0, 7.351, 5.28], [5.92, 0.792, 9.998], [5.835, 0.018, 8.527], [7.968, 8.964, 13.011], [1.862, 1.843, 8.786], [3.276, 1.653, 5.64], [4.282, 7.835, 9.054], [8.451, 2.073, 9.864], [3.355, 4.539, 9.284], [10.105, 3.838, 9.069], [10.266, 5.362, 9.535], [8.234, 3.589, 12.183], [1.08, 6.09, 8.916], [7.012, 6.582, 7.557], [4.637, 6.54, 11.666], [3.934, 6.487, 6.179], [2.779, 8.143, 9.59], [9.583, 1.3, 7.506], [5.411, 6.386, 5.484], [4.66, 1.943, 6.459], [0.157, 7.94, 5.237], [6.974, 6.236, 5.956], [9.762, 10.203, 10.997], [3.178, 1.469, 9.644], [7.285, 2.924, 13.292], [1.915, 0.639, 7.695], [9.534, 1.0, 5.902], [1.792, 3.168, 7.824], [2.84, 7.321, 5.32], [8.152, 7.243, 8.517], [7.395, 0.229, 8.121], [2.162, 9.77, 5.434], [4.149, 7.168, 7.62], [7.429, 4.682, 5.638], [3.195, 5.057, 6.404], [1.643, 8.293, 5.816], [4.425, 0.248, 11.889], [4.986, 6.892, 10.138], [9.048, 9.944, 5.635], [7.467, 2.858, 7.551], [3.73, 5.206, 11.769], [3.823, 2.752, 11.595], [6.009, 0.495, 11.598], [4.41, 3.12, 7.548], [1.981, 0.748, 6.049], [3.316, 1.218, 11.247], [0.585, 1.567, 9.77], [5.276, 9.071, 8.851], [1.93, 0.441, 11.678], [7.337, 3.072, 5.943], [9.196, 7.953, 7.489], [1.437, 8.235, 7.414], [9.346, 8.681, 10.635], [2.483, 2.081, 13.897], [3.967, 8.065, 16.098], [1.996, 0.242, 23.016], [0.244, 6.641, 23.44], [4.668, 6.277, 14.521], [1.999, 9.489, 21.431], [7.315, 0.298, 19.371], [5.497, 9.496, 21.428], [8.995, 0.244, 23.014], [5.496, 6.969, 21.629], [8.972, 9.673, 19.215], [5.496, 0.246, 23.012], [6.608, 6.953, 16.134], [10.268, 5.851, 16.607], [5.496, 1.719, 21.622], [8.998, 4.055, 19.26], [7.247, 8.083, 21.912], [7.247, 4.201, 23.385], [5.496, 5.496, 23.017], [0.248, 2.829, 21.914], [3.747, 4.2, 23.388], [0.236, 2.925, 19.723], [8.755, 0.687, 15.433], [0.26, 1.601, 17.886], [5.308, 3.097, 17.693], [0.321, 1.268, 15.727], [0.306, 8.31, 19.796], [3.987, 0.491, 19.225], [0.246, 4.199, 23.385], [8.997, 6.964, 21.619], [9.431, 3.241, 17.388], [7.249, 6.643, 23.439], [7.586, 5.27, 18.559], [7.247, 2.833, 21.911], [1.996, 6.962, 21.626], [7.184, 8.248, 19.809], [3.745, 8.081, 21.916], [0.358, 7.026, 18.097], [7.247, 9.451, 23.387], [0.245, 9.448, 23.382], [3.828, 1.231, 16.069], [1.996, 1.712, 21.624], [5.195, 6.108, 18.598], [9.228, 0.301, 17.456], [3.744, 6.642, 23.444], [5.684, 4.219, 19.199], [8.997, 1.715, 21.624], [8.981, 7.992, 17.942], [3.707, 8.407, 19.719], [1.831, 4.309, 19.306], [3.746, 2.832, 21.913], [3.735, 7.378, 17.944], [1.938, 3.084, 17.73], [1.963, 9.728, 19.28], [1.996, 5.492, 23.017], [5.496, 4.247, 21.43], [3.746, 1.392, 23.44], [3.748, 9.45, 23.389], [3.673, 1.982, 17.885], [7.245, 1.393, 23.437], [8.994, 9.492, 21.429], [1.861, 8.391, 17.776], [5.658, 9.849, 19.429], [8.997, 4.241, 21.428], [0.246, 1.39, 23.443], [0.022, 5.462, 19.351], [7.091, 7.112, 18.042], [10.02, 5.143, 11.136], [8.996, 5.495, 23.011], [7.288, 3.105, 19.837], [0.247, 8.078, 21.911], [1.998, 4.241, 21.432], [2.201, 9.672, 14.444], [1.963, 0.542, 17.686], [8.155, 5.254, 14.781], [4.314, 3.139, 13.412], [5.631, 8.702, 17.771], [1.179, 3.21, 13.029], [6.391, 5.931, 14.14], [0.264, 3.964, 14.507], [8.143, 2.423, 14.638], [9.548, 4.406, 15.654], [4.921, 9.454, 14.263], [3.712, 3.393, 19.727], [2.34, 5.944, 18.31], [6.114, 3.964, 13.817], [2.198, 0.873, 15.162], [3.155, 7.925, 14.234], [9.652, 3.248, 10.882], [7.011, 10.294, 15.952], [6.129, 6.297, 12.312], [3.787, 7.686, 12.428], [5.916, 8.84, 15.564], [0.198, 0.313, 19.507], [8.854, 9.989, 13.92], [8.952, 8.064, 12.089]]}, "run_times": ["melt and quench of 2 cells with the learned potential PET-MAD, 64 runs (168 atoms): 2,368 to 6,025 s each on 4 vCPUs (AMD EPYC, Intel Xeon).", "r²SCAN relaxation, 128 runs (168 atoms): 86 to 1,017 s each on 16 vCPUs (AMD EPYC, Intel Xeon).", "HSE06 single point, 4 runs (168 atoms): 381 to 480 s each on 16 vCPUs (AMD EPYC)."]}